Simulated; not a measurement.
{"property": "core-level binding energies and their shifts (XPS)", "surface": "bare Si₀.₅Ge₀.₅(100), with buckled dimers (p(2×2))", "species": "O3 (ozone), after a reaction on the surface. It is split into 3 × O (bonded to the surface's Si). Within the adsorbate 2 O–O bonds opened. Within the slab 1 Si–Si bond opened.", "structure_from": "r²SCAN+rVV10 in our DFT code relaxed it, after a search with a learned potential. That search was for the whole adsorbate and met this product on the way, so other products may lie lower, and the barrier to it wasn't calculated. In that functional it lies at -13.19 eV from the clean slab and the free adsorbate.", "series": ["Core levels of the products of the adsorption of oxidants on bare Si₀.₅Ge₀.₅(100), with buckled dimers (p(2×2)), changing the oxidant", "Core levels of the products of the adsorption of O3 on the bare (100) faces of group IV, changing the crystal", "Core levels of the products of the adsorption of O3 on Si₀.₅Ge₀.₅(100), changing how the surface is ended"], "slab": "The slab was cut from the bulk crystal, with 7 atomic layers and an H-capped back. The lowest 2 layers and their H are held. Here its cell has 28 Si, 28 Ge, 16 H and 3 O in all, on 1.22 nm², which makes 0.82 of the added species per nm². The alloy is one random arrangement, with each layer half Ge and every dimer Si–Ge, whereas Ge gathers at a real face.", "definition": "A binding energy is the energy that takes one electron out of that atom's core shell, with the other electrons relaxed and the nuclei held, as in the main line of an X-ray photoelectron spectrum (XPS). It counts from the clean face's vacuum level, with the substrate's own lines held where they are on the clean face, as spectra are aligned in practice. A measured spectrum counts from the sample's Fermi level, and so lies several eV lower, so it's the distances between the lines here, the substrate's included, that compare with one. A shift is this line less the other, so that a positive one is a higher binding energy. Its initial-state part is the change in the depth of the shell's Kohn–Sham level without a hole, and its final-state part is the rest, which is negative where the hole is better screened. Satellites, multiplets and vibrations are left out.", "method": "Plane-wave PAW DFT in VASP 6.6.1, in r²SCAN, HSE06 and PBEsol, all on that one structure, with a cutoff of 450 eV, real-space projectors, Gaussian smearing of 0.05 eV, a shifted 2×2 mesh, and the Coulomb kernel cut off across the vacuum. The PAW files are Si_GW, Ge_d, H and O. Each energy is the difference of two self-consistent total energies, with and without the hole (ΔSCF). The hole is spherical and has no spin, and the rest of the core is frozen. The runs have no spin. The electron leaves the slab. Our own classical correction turns the thin slab, with a hole in every cell, into a thick solid with one hole. It treats the hole as a charge in a layered dielectric (after Komsa and Pasquarello, Phys. Rev. Lett. 110, 095505, 2013), whose permittivity is the slab's own answer to a field in r²SCAN. With a hole the bands' fillings are held, with few or no empty bands, so VASP's warnings of too few bands and of their order are expected. The energy is minimised until a step gains under 3 meV, or for at most 16 steps (twice, if those still gain over 30), in PBEsol from the ground state's orbitals, and then in each other functional from the last one's. That aims at the state which grows out of the ground state, though where the hole pulls an empty level down, electrons can drift into it. Ge's 3d shell is in the valence, so a hole in its 3p shell stands in for one in 3d. HSE06 took one point of that mesh, plus r²SCAN's change from there to the whole mesh. Charges are Bader's, from critic2, and count the hole's own. They're only a rough guide to a shift, since a hole makes its atom's basin swell, and the border between two atoms of one element moves easily. So a species' gain of Bader electrons overstates what the hole draws from the slab, most of all where its atom is bonded to the surface. A bond here is a distance within about 0.4 Å of the sum of two covalent radii.", "scale": "The calculation gives only differences, so each functional is made to match one measured line of each element, which no shift depends on: O 1s at 539.9 eV in H2O gas (as given by Ozaki et al., 2016); Si 2p3/2 at 107.1 eV in SiH4 gas (our estimate from the 107.3 eV that Ozaki et al., 2016 give for Si 2p, which we take for the doublet's centre); Ge 3d5/2 at 36.85 eV in GeH4 gas (our estimate from the unresolved doublet's 36.9 eV in Perry and Jolly, 1973, on a later calibration).", "known_errors": "Our lab check was on bare and ended faces of Si, Ge, diamond and SiC, small organic molecules on Si and Ge, and bare III–V faces. r²SCAN missed 31 measured shifts between two lines of one element in one sample by 0.12 eV on average, or 25% of their mean size (HSE06 by 0.12 eV and PBEsol by 0.14 eV), and by 0.6 at most, and had the right sign in 24 of the 25 of 0.2 eV or more. It missed 6 distances between lines of unlike elements by 0.17 eV on average, or 0.06% (HSE06 by 0.16 eV and PBEsol by 0.24 eV), and by 0.3 at most. In a change of those from one species or surface to another it missed by 0.23 eV, or 25% of the changes' mean size. That met our own marks. On the molecules by which we chose the PAW files, r²SCAN's shifts differed on average from those of all-electron PySCF, whose whole core relaxes, by 0.03 eV for O (2%; 8 molecules; 0.05 eV in the final-state part alone), 0.18 eV for Si (7%; 6 molecules; 0.11 eV in the final-state part alone) and 0.04 eV for Ge (1%; 5 molecules; 0.10 eV in the final-state part alone). In tests on a few insulators and semiconductors, a line moved by 0.03 eV on average and 0.16 at most with the holes twice as far apart, at the same coverage (21 holes, in PBEsol); by 0.03 eV on average and 0.10 at most with a thicker slab (9 holes, in PBEsol); by 0.01 eV on average and 0.08 at most with a finer k-mesh (15 holes, in PBEsol); by 0.03 eV on average and 0.13 at most with a cutoff of 600 eV and exact projectors (9 holes, in r²SCAN). Between our thin slabs of one compound, the distance of the substrate's own lines from each other varies by up to about 0.4 eV (0.7 in SrTiO₃). No shift of a surface species from a free molecule was checked against measurements, and such a one also has the error of the face's vacuum level. The lines are for this coverage, and include the field of the species in the other cells. In three PBEsol tests outside metals, a quarter of the coverage moved a line by 0.14 to 0.37 eV, or 14 to 27% of the species' change to the vacuum level. A line also depends on its structure: bonds 0.02 Å shorter moved one molecule's Hf 4f by 0.22 eV.", "substrate": {"about": "Its own lines are of a hole on one atom near the clean slab's middle, which is only 4 Å under its outermost atoms, moved by their initial-state shifts to the mean of that element's atoms there.", "binding_energy_eV": {"Si 2p3/2": {"r²SCAN": 104.21, "HSE06": 104.23, "PBEsol": 104.29}, "Ge 3d5/2": {"r²SCAN": 33.92, "HSE06": 33.94, "PBEsol": 33.93}}, "standard_deviation_of_those_atoms'_levels_in_r²SCAN_eV": {"Si": 0.13, "Ge": 0.08}, "electronic_permittivity_in_the_slab's_middle_in_r²SCAN": 13.8, "change_of_the_vacuum_level_from_the_clean_face's_in_r²SCAN_eV": -0.01}, "lines": [{"line": "O 1s", "atom": "O1", "which_is": "O, bonded to 2 Si of the surface", "atoms_like_it_with_itself": 3, "bond_lengths_ang": {"surface Si": [1.62, 1.64]}, "height_over_the_clean_face's_outermost_heavy_atom_ang": -3.3, "binding_energy_eV": {"r²SCAN": 536.09, "HSE06": 535.94, "PBEsol": 536.06}, "shifts": [{"from": "free O3's O bonded to O", "eV": {"r²SCAN": -5.66, "HSE06": -5.82, "PBEsol": -5.72}, "initial-state_part_in_r²SCAN_eV": -2.6, "final-state_part_in_r²SCAN_eV": -3.06}], "in_r²SCAN": {"bader_charge_without_and_with_the_hole_e": [-1.66, -0.99], "species'_gain_of_bader_electrons_with_the_hole": 0.33, "range_of_the_like_atoms'_initial-state_shifts_from_this_one_eV": [-0.15, 0.28], "correction_for_the_hole's_images_already_included_eV": 2.11}}, {"line": "Si 2p3/2", "atom": "Si2", "which_is": "surface Si bonded to Si and Ge, and to 2 O of the species", "atoms_like_it_with_itself": 2, "bond_lengths_ang": {"Si": [2.33], "Ge": [2.36], "species O": [1.62, 1.63]}, "height_over_the_clean_face's_outermost_heavy_atom_ang": -2.8, "binding_energy_eV": {"r²SCAN": 105.6, "HSE06": 105.58, "PBEsol": 105.51}, "shifts": [{"from": "the substrate's own line", "eV": {"r²SCAN": 1.39, "HSE06": 1.36, "PBEsol": 1.22}, "initial-state_part_in_r²SCAN_eV": 0.66, "final-state_part_in_r²SCAN_eV": 0.73}], "in_r²SCAN": {"bader_charge_without_and_with_the_hole_e": [1.8, 1.15], "correction_for_the_hole's_images_already_included_eV": 2.12}}, {"line": "Si 2p3/2", "atom": "Si3", "which_is": "surface Si bonded to 3 Ge, and to O of the species", "atoms_like_it_with_itself": 1, "bond_lengths_ang": {"Ge": [2.36, 2.37, 2.42], "species O": [1.64]}, "height_over_the_clean_face's_outermost_heavy_atom_ang": -4.4, "binding_energy_eV": {"r²SCAN": 105.08, "HSE06": 105.08, "PBEsol": 105.07}, "shifts": [{"from": "the substrate's own line", "eV": {"r²SCAN": 0.87, "HSE06": 0.85, "PBEsol": 0.78}, "initial-state_part_in_r²SCAN_eV": 0.58, "final-state_part_in_r²SCAN_eV": 0.29}], "in_r²SCAN": {"bader_charge_without_and_with_the_hole_e": [1.2, 0.43], "correction_for_the_hole's_images_already_included_eV": 2.1}}, {"line": "Si 2p3/2", "atom": "Si4", "which_is": "surface Si bonded to Si and Ge, and to O of the species", "atoms_like_it_with_itself": 1, "bond_lengths_ang": {"Si": [2.34], "Ge": [2.4], "species O": [1.62]}, "height_over_the_clean_face's_outermost_heavy_atom_ang": -0.6, "doubt": "Its energy was slow to settle, probably as electrons drifted into a level that the hole pulls down. So every functional's value may include some or all of that transfer, and a measured line may be split, or lie higher. ", "binding_energy_eV": {"r²SCAN": 105.34, "HSE06": 105.48, "PBEsol": 105.3}, "shifts": [{"from": "the substrate's own line", "eV": {"r²SCAN": 1.13, "HSE06": 1.25, "PBEsol": 1.01}, "initial-state_part_in_r²SCAN_eV": 1.0, "final-state_part_in_r²SCAN_eV": 0.13}], "in_r²SCAN": {"bader_charge_without_and_with_the_hole_e": [0.83, 0.34], "correction_for_the_hole's_images_already_included_eV": 2.16}}], "agreement_of_the_functionals": {"shifts_whose_sign_they_agree_on": 4, "shifts_whose_sign_they_disagree_on": 0, "their_mean_span": "0.17 eV, or 7% of the shifts' mean size"}, "clean_face's_top_atoms'_binding_energies_in_r²SCAN_eV": ["Si bonded to 3 Ge, 0.9 Å deep: 104.36", "Si bonded to Si and 2 Ge, 0.9 Å deep: 104.31", "Si bonded to 2 Si and Ge, 0.9 Å deep: 104.28", "Si bonded to Si and 3 Ge, 1.6 Å deep: 104.17"], "structure": {"about": "In Å, with z along the outward normal. The atoms with lines are numbered, and the rest of the species and the slab's nearest atoms follow.", "cell_ang": [[11.067, 0.0, 0.0], [0.0, 11.067, 0.0], [0.0, 0.0, 20.0]], "atoms": ["O1 0.00 0.00 0.00", "Si2 0.59 1.43 0.50", "Si3 -1.01 -0.65 -1.12", "Si4 1.03 -2.88 2.66", "O 1.21 -1.27 2.76", "O 1.69 1.05 1.64", "Si 2.42 -0.36 2.06", "Si 1.82 2.46 -1.19", "Si -1.02 -3.48 1.71", "Ge 0.46 -1.83 -2.53", "Ge -1.12 2.57 1.65", "Ge -2.33 -1.95 0.36", "Ge 2.91 -4.22 3.29", "Ge -2.29 0.91 -2.46", "Ge 0.44 -4.59 0.13", "Ge 4.62 -8.90 1.86", "Ge 4.08 0.38 3.60", "Si 3.21 -1.72 0.26", "Ge 1.84 -5.87 1.75", "Ge 3.21 -7.43 0.41"]}, "run_times": ["the ground state of a slab in VASP, in PBEsol and then r²SCAN, with its answer to a field (75 atoms): 965 s on 16 vCPUs (AMD EPYC).", "the ground state of a slab in VASP, in PBEsol and then r²SCAN and then HSE06 (75 atoms): 1,123 s on 16 vCPUs (AMD EPYC).", "a core hole of a slab in VASP, in PBEsol and then r²SCAN, 4 runs (75 atoms): 247 to 527 s each on 16 vCPUs (AMD EPYC).", "a core hole of a slab in VASP, in PBEsol and then r²SCAN and then HSE06, 4 runs (75 atoms): 534 to 741 s each on 16 vCPUs (AMD EPYC)."]}